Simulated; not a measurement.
{"formula": "Sc5NiZn4", "space_group": "P4/mmm", "property": "optical response and colour of a metal", "method": {"name": "r²SCAN", "program": "dft", "known_error": "In our tests on 21 metals, its reflectance near 633 nm missed the measured one by 4 percentage points in the median, but by 19 to 28 in copper, TiN and AuAl₂, and in an earlier test by 38 in VN."}, "notes": ["The spectrum is that of independent particles, without local fields or spin–orbit coupling. The free electrons' damping isn't calculated, but taken as 0.1 eV. The transitions between bands are smeared by 0.1 eV, and their lifetimes, which would smooth peaks and dips, are left out.", "A reflectance is a flat surface's at normal incidence, and the colour is that of its mirror reflection in daylight. They and ε are means over polarisations. The film is free-standing and has that mean ε, and the sunlight is AM1.5G. The sphere is far smaller than the wavelength, and a value for a range is a mean over photon energy.", "The lowest plasmon is taken as the first energy at which ε₁ rises through zero with an ε₂ under 2, or under 5 if that zero is sharp. The strongest peak of energy loss can lie far higher. Over 8 eV ε₁ often grazes zero, so the plasmon can be many eV wide, and another zero could have counted. Its energy hasn't been tested against measurement."], "values": {"unscreened_plasma_energy_of_free_electrons_eV": 4.43, "least_unscreened_plasma_energy_over_polarisations_eV": 4.03, "polarisation_of_plasmon_and_onset": "across c", "lowest_plasmon_eV": 13.41, "interband_onset_eV": null, "reflectance_percent": {"450 nm": 44, "550 nm": 44, "633 nm": 45, "650 nm": 46}, "permittivity_at_633_nm": {"ε1": 1.3, "ε2": 13}, "interband_ε2": {"0.5 eV": 18, "0.75 eV": 16, "1 eV": 14, "1.25 eV": 11, "1.5 eV": 14, "2 eV": 13, "3 eV": 11, "5 eV": 8.1}, "colour_CIELAB": {"L*": 72, "a*": 1, "b*": 0, "C*": 1}, "sunlight_absorbed_by_an_opaque_piece_percent": 47, "daylight_through_a_10_nm_film_percent": 33, "width_of_hyperbolic_range_eV": 0.0, "absorption_of_a_small_sphere_in_water_um2_per_um3": {"400 to 700 nm": 18, "700 to 1350 nm": 9.1}, "mean_interband_ε2_from_800_to_2500_nm": 14}, "structure": {"cell": {"a": 3.283, "c": 16.571}, "sites": [["Sc", "1a", 0, 0, 0], ["Sc", "2g", 0, 0, 0.2043], ["Sc", "2g", 0, 0, 0.4092], ["Ni", "1d", 0.5, 0.5, 0.5], ["Zn", "2h", 0.5, 0.5, 0.1022], ["Zn", "2h", 0.5, 0.5, 0.306]], "relaxed_in": "r²SCAN", "starting_structure": "a calculated one from the Alexandria database"}, "ground_state": {"method": "r²SCAN", "program": "dft", "energy_above_hull_meV_per_atom": 3, "magnetic_order": "none"}, "notes_on_the_results": {"notes": ["The free electrons' plasma energy is 4.43 eV (4.6 across c and 4.0 along c). The plasmon is given for light polarised across c, where the crystal conducts best. That polarisation's ε₁ first rises through zero at 1.33 eV, but with an ε₂ of 12 that is too damped to count as a plasmon. The lowest zero that is sharp, or has little loss, is the plasmon at 13.41 eV.", "Up to 8 eV, the mean ε₂ of the transitions between bands has local peaks of 15 at 1.6 eV and 9.4 at 6.1 eV. For light polarised across c, the ε₂ of the transitions between bands is already over 1 at 0.3 eV, the lowest energy that is looked at, so no onset is given. A clear window, in which it stays under 1 just above the plasmon, is looked for only where the plasmon lies under 5 eV.", "The absorption of a small sphere of it in water has no strong, clear peak between 0.5 and 5 eV, but rises to 60 μm² per μm³ by 5 eV. The sphere's plasmon needs ε₁ near −3.5 and a small ε₂.", "From 3.88 eV to 4.10 eV, ε₁ is negative for one polarisation and positive for another, and that is the widest of several such stretches. But to count as hyperbolic it has to be larger in size than ε₂ in both, and no such range is 0.05 eV wide. Within that stretch it comes nearest at 3.94 eV, where ε is −0.25 + 10i across c and 0.22 + 9.8i along c."]}, "run_times": {"this_property": ["r²SCAN single point with independent-particle optics (10 atoms, 507 k-points, 147 bands, k·p interpolation between the k-points): 2.2 min on 4 vCPUs (AMD EPYC)."]}}